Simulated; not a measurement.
{"formula": "BaAuGa", "space_group": "P-6m2", "property": "relaxed structure and formation energy", "method": {"name": "r²SCAN", "program": "our DFT code", "known_error": "On alloys and other crystals with few anions or none in our tests, it missed measured formation enthalpies by 0.05 eV per atom and volumes by 1.5% on average. Its competing phases and elements may have used any of our builds. Put on one zero, their energies agreed within 0.13 meV per atom in nine of ten, but about one magnetic run in fifty ended in another state."}, "notes": ["A learned potential took the relaxation's first steps, and DFT finished it. No distortion of lower symmetry was looked for, except any that an order of spins or orbitals brings, so the crystal may be unstable against one.", "The values with spin–orbit coupling rest on a further run, with no atom moved and the spins started along c. All the others leave it out. In our tests on six compounds, our DFT code and VASP differed by 0.01 eV per atom on average in the coupling's effect on the formation energy.", "The hull is built from a list of measured and predicted phases of these elements, in the same method. Most of those were relaxed by a learned potential and then loosely by DFT, which in a few left the potential's cell as it was.", "In our tests the cohesive energies of 22 transition metals missed by 0.4 eV per atom on average, and a compound carries its elements' errors in proportion.", "The states at the Fermi level are averaged over about 0.1 eV.", "The formation energy is relative to bcc Ba, fcc Au and α-Ga."], "caution": "Some of these results are doubtful; see the notes after them.", "structure": {"cell": {"a": 4.609, "c": 4.616}, "sites": [["Ba", "1a", 0, 0, 0], ["Au", "1d", "1/3", "2/3", 0.5], ["Ga", "1f", "2/3", "1/3", 0.5]], "relaxed_in": "r²SCAN", "before_relaxation": {"source": "a calculated one from the Alexandria database", "space_group": "P-6m2", "cell": {"a": 4.662, "c": 4.65}, "sites": [["Ba", "1a", 0, 0, 0], ["Au", "1d", "1/3", "2/3", 0.5], ["Ga", "1f", "2/3", "1/3", 0.5]]}}, "values": {"formation_energy_eV_per_atom": -0.675, "energy_above_hull_meV_per_atom": 63, "cohesive_energy_eV_per_atom": 3.44, "band_gap_eV": 0.0, "states_at_fermi_level_per_eV_per_atom": 0.43, "unenhanced_sommerfeld_coefficient_mJ_per_K2_per_mol_of_atoms": 1.02, "density_g_per_cm3": 7.9, "volume_Å3_per_atom": 28.3, "magnetic_order": "antiferromagnetic", "kind_of_order_is_decided_in_this_method": true, "net_moment_μB_per_formula_unit": 0.0, "formation_energy_with_spin_orbit_eV_per_atom": -0.687, "band_gap_with_spin_orbit_eV": 0.0, "states_at_fermi_level_with_spin_orbit_per_eV_per_atom": 0.47, "dimensions_of_bonding": 3, "is_polar": false, "nearest_neighbours_Å": {"Au–Ga": 2.66, "Ba–Au": 3.52}, "neighbours": {"Ba": "6 Au at 3.52 Å and 6 Ga at 3.52 Å", "Au": "3 Ga at 2.66 Å and 6 Ba at 3.52 Å", "Ga": "3 Au at 2.66 Å and 6 Ba at 3.52 Å"}, "lowest_mixture_of_other_formulas": [{"formula": "BaAu2", "space_group": "P6/mmm", "share_of_atoms": 0.5, "formation_energy_eV_per_atom": -0.816, "structure_is_from": "the Materials Project"}, {"formula": "BaGa2", "space_group": "P6/mmm", "share_of_atoms": 0.5, "formation_energy_eV_per_atom": -0.577, "structure_is_from": "the Materials Project"}], "energy_above_that_mixture_meV_per_atom": 22}, "notes_on_the_results": {"notes": ["The crystal lies 63 meV per atom above another structure of this formula, one from OQMD in space group P2_13. That structure has a formation energy of −0.738 eV per atom and 28.1 Å³ per atom, and is listed with 12 atoms in its primitive cell. On its own mesh of k-points, that structure's gap is zero in r²SCAN.", "Only some starts reach its moments, and DFT often gives such a metal moments that the real one lacks, so this one's may not be real.", "In its magnetic order, a distortion strains the crystal by up to 0.2%, which is averaged out in the structure that is given."]}, "run_times": {"relaxation_and_ground_state": ["The learned potential PET-MAD, first guess at the structure, which DFT may not use (3 atoms): 13 s on 4 vCPUs (AMD EPYC).", "Our DFT code, r²SCAN single point, 9 runs: from 8 s (3 atoms, 8×8×8 k-mesh, spin-polarised, light settings) to 36 s (6 atoms, 256 k-points, spin-polarised, light settings) on 4 vCPUs (Intel Xeon), summing to 2.7 min.", "Our DFT code, r²SCAN single point (6 atoms, 2,048 k-points, spin-polarised): 22 s on 16 vCPUs (AMD EPYC).", "Our DFT code, r²SCAN relaxation, 3 runs (3 atoms, 8×8×8 k-mesh): from 13 s (2 steps) to 47 s (spin-polarised, 6 steps) on 4 vCPUs (Intel Xeon), summing to 99 s.", "Our DFT code, r²SCAN relaxation, 3 runs: from 7 s (3 atoms, 16×16×16 k-mesh, 5 steps) to 10 s (6 atoms, 256 k-points, spin-polarised, 5 steps) on 16 vCPUs (AMD EPYC), summing to 27 s.", "Our DFT code, r²SCAN single point with band energies (6 atoms, 2,048 k-points, bands at 228 k-points, spin-polarised): 67 s on 16 vCPUs (AMD EPYC).", "Our DFT code, r²SCAN single point with density of states (6 atoms, 144 k-points, 1,152-point k-mesh for the density of states, spin-polarised): 24 s on 16 vCPUs (AMD EPYC).", "Our DFT code, r²SCAN+SOC single point with density of states (6 atoms, 144 k-points, 1,152-point k-mesh for the density of states): 24 s on 16 vCPUs (AMD EPYC).", "Together these used 62 vCPU-minutes."]}}